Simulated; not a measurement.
{"title": "A matched pair for the selective deposition of HfO₂: Hf(NO₃)₄, with no inhibitor, on Cu(111) and on SiO₂", "precursor": "Hf(NO₃)₄ [tetrakis(nitrato)hafnium]", "series": ["Selective deposition: Hf(NO₃)₄ [tetrakis(nitrato)hafnium], with no inhibitor, on two surfaces. The first is each member in turn, and the second is amorphous SiO₂ with 4.1 OH per nm²", "Selective deposition: each precursor, with no inhibitor, on two surfaces. The first is bare Cu(111), and the second is amorphous SiO₂ with 4.1 OH per nm²", "Selective deposition: Hf(NO₃)₄ [tetrakis(nitrato)hafnium], with no inhibitor, on two surfaces. The first is bare Cu(111), and the second is each member in turn"], "method": "Plane-wave PAW DFT, on periodic slabs. Learned potentials quenched any glass and proposed the poses and paths, and r²SCAN+rVV10 refined the lowest, so it gives the structures, bond lengths and charges. The other functionals' energies are single points on those structures, with hybrids only where the slab has a gap. A lower pose or path may exist, and only a few sorts of first reaction were searched.", "known_errors": "Such calculations failed our test of whether they predict a measured selectivity. A kinetic rule, which we fixed beforehand, turned their energies into a call of growth on one surface, on the other, or with no selectivity. It was right for 22 of 50 published cases (44%), where always saying “no selectivity” is right for 25. Of the 25 selective cases it got 6 and had 3 backwards, and it called 9 of the other 25 selective. Where all the functionals agreed it was right for 19 of 38. On 24 further cases it got 11, as does that same guess. This tests the slabs, the energies and that rule together, and says nothing of any one energy's accuracy. The simpler comparisons of rates that are given here weren't tested themselves, and neither they nor the methods' agreement should be read as a forecast of whether or where a film grows. Each surface is one small, ideal patch, which is taken to stay as it is. A rate is that of the most reactive site that was found, however scarce, so a face with few such sites can seem as reactive as one with many. Steps, grain boundaries, dirt, later reactions, the precursor's decomposition in the gas and the growth of nuclei are left out, so a ratio of first steps' rates isn't a film's selectivity. This method's transition states missed our check against measurements: r²SCAN+rVV10 put 18 of 19, mostly of small molecules on silicon and metals, lower against the gas than experiments do, and was off by 0.38 eV on average (76% of their mean size, or 3.7 decades in a rate at 250 °C), and rev-vdW-DF2 by 0.30 eV (59%). A second check judged r²SCAN+rVV10's mean errors by pass marks that we fixed beforehand. Its measurements are mostly of small molecules, and its desorptions mostly of weakly bound ones, near 200 K. The 55 free-energy barriers to desorption from metals were 22% off, mostly too high, which passes, but is no better than guessing one value for all (rev-vdW-DF2 was 30% off, mostly too low, and misses). Without Au and Ag r²SCAN+rVV10's error is 32%, which would miss. The 31 on bare oxides and graphite were 18% off, which passes (rev-vdW-DF2 was 29% off, and misses). The 20 prefactors of desorption were 1.5 decades off, mostly too high, which only just passes, but is no better than guessing one value for all. The 16 free-energy barriers to a first reaction on metals were 26% off, mostly too low, which misses (rev-vdW-DF2 was 26% off, mostly too low, and misses). The 14 free-energy barriers to a layer's decomposition on metals were 51% off, mostly too high, which misses, and is no better than guessing one value for all (rev-vdW-DF2 was 50% off, and misses). The worst was four times too high, in a perfect layer that left its fragments no free site, and 3 more layers gave no value. The 10 chances that a precursor reacts at a collision were 4.2 decades off, too high in 8, which misses, and is no better than guessing one value for all (rev-vdW-DF2 was 4.0 decades off, too high in 8, and misses). About half of those references are our estimates from the dose that saturates a face, whereas the calculation is for its best site. The 12 chances that H₂ or CH₄ reacts at a collision with a metal were 1.6 decades off, too high in 12, which passes (rev-vdW-DF2 was 1.0 decades off, too high in 10, and passes). The 43 full layers' densities were 27% off, which misses. On metals the outcome was right for 42 of 43 molecules that react on heating, and 18 of 27 that leave whole, which misses. Another 5 of its slowest cases hadn't ended. No rate was checked for a precursor of Mo, Ru or Hf, on a native oxide, or for any precursor on a layer. The SiO₂ slab isn't in its lowest form. The values here count from the slab as it was prepared, unless they say otherwise.", "definitions": "Energies are electronic ones, in eV, with no zero-point term. A binding energy, a top and a reaction energy count from the surface and the molecule apart, and are negative where they lie lower. A reaction's top is its highest saddle, or what stands in for one, and its products may lie higher still. Its barrier is that top above the whole molecule's bound state, as it's given. No barrier was searched between that state and the gas or a path's start, so the desorption barrier is taken as the binding's size. A reaction's values are those of the site where its path was followed, and its product may lie lower at another. A table of the fastest reaction's rates takes each method's own fastest at each temperature. A star marks what is bound to the surface, and ·H a molecule or ligand that has taken up a hydrogen.", "rates": {"about": "Rates are by transition-state theory, from each named method's energies on r²SCAN+rVV10's structures, with a value for each temperature. The spread is the range of the methods' logarithms. rev-vdW-DF2 and optB88-vdW are close kin, so their agreement shows little. Gases are ideal, with their translation, rigid rotation, symmetry number and spin. Calculated vibrations are r²SCAN+rVV10's harmonic ones, of the whole molecule and of the surface's light atoms that it engages. A small imaginary one counts as real, and any under 50 cm⁻¹ is raised to that. Every site is taken to cover 0.2 nm², to match the calculated one, to ignore its neighbours and to trap each molecule that strikes it while it's empty. Desorption follows from that by detailed balance. “At once” marks a constant over kT/h, about 10¹³ s⁻¹, where this theory fails and no spread is given. A reaction's rate is how fast an unreacted site is converted for good, if that were its only reaction. A product can fall back until its by-product leaves, or until a further step uses it up, which is assumed to take a second. Only the time that a site spends unreacted is counted, so a rate can exceed that step's. A reaction with no barrier, whose product lies below the bound molecule, is taken straight from the gas, with no wait as that molecule, so its rate is an upper limit. The rate includes the wait for a molecule, so it can't exceed the collisions, and methods that all reach that limit may still differ on the barrier. Tunnelling, other conformers and a weakly bound molecule's free gliding are left out, so the spread isn't the whole error. These are single steps on an ideal face, and not rates of growth.", "celsius": [150, 250, 350], "pressures_Pa": {"precursor": 10}}, "surfaces": {"Cu(111)": {"is": "bare Cu(111)", "work_function_eV": {"r²SCAN+rVV10": 4.93}}, "SiO₂": {"is": "amorphous SiO₂ with 4.1 OH per nm²", "note": "This is one patch of 1.5 nm² of one glass, whose sites differ from each other and from other patches'. It has strained small rings, and hollows about 5 Å deep.", "slab's_band_edges_from_the_vacuum_eV": {"r²SCAN+rVV10": {"highest_filled": -8.15, "lowest_empty": -1.93}, "HSE06-D3(BJ)": {"highest_filled": -9.09, "lowest_empty": -1.75}}}}, "precursor_on_the_clean_surfaces": {"Cu(111)": {"cell": "0.88 nm², 64 atoms before the gas, 4×4 k-points and 540 eV", "doubts": ["Some of these results are doubtful; see the notes after them."], "whole_molecule": {"held_by": "5 bonds between its O and the face's Cu", "shortest_distances_Å": {"its O to the face's Cu": 1.96}, "its_most_stretched_bond": "N–O, by 22%", "bader_charge_of_the_bound_molecule_e": -1.46, "binding_energy_eV": {"r²SCAN+rVV10": -1.46, "rev-vdW-DF2": -0.7, "optB88-vdW": -1.02, "spread": "0.76 eV (52%)"}, "vibrations": "calculated", "desorption": {"log10_prefactor_per_second_at_250_C": 18.3, "log10_rate_constant_per_second": {"r²SCAN+rVV10": [1.0, 4.4, 6.6], "rev-vdW-DF2": [10.1, 11.7, 12.8], "optB88-vdW": [6.3, 8.6, 10.2], "spread": [9.1, 7.3, 6.2]}}}, "fastest_reaction_by_r²SCAN+rVV10_at_250_C": {"equation": "Hf(NO₃)₄ → HfN₄O₁₂*, with its ring open", "doubts": ["Some of these results are doubtful; see the notes after them."], "sort": "scission of its N–O bond", "bader_charge_of_the_gas's_atoms_at_its_end_e": -1.49, "reaction_energy_eV": {"r²SCAN+rVV10": -3.5, "rev-vdW-DF2": -2.69, "optB88-vdW": -3.04, "spread": "0.81 eV (23%)"}, "vibrations": "calculated", "notes_on_the_results": {"doubts": ["No barrier was found on the path to its product, so its rate is an upper limit.", "Its reaction energy is that of a lower form of the product, to which no way was calculated."]}}, "log10_rate_of_the_fastest_reaction_per_site_per_second": {"r²SCAN+rVV10": [4.1, 4.0, 4.0], "rev-vdW-DF2": [4.1, 4.0, 4.0], "optB88-vdW": [4.1, 4.0, 4.0], "spread": [0.0, 0.0, 0.0]}, "notes_on_the_results": {"doubts": ["The bound molecule has a bond far longer than in the gas (N–O, by 22%), so it's only loosely called whole."]}}, "SiO₂": {"cell": "1.45 nm², 101 atoms before the gas, 1×1 k-points and 540 eV", "whole_molecule": {"held_by": "1 bond between its Hf and the face's O and 2 hydrogen bonds between its O and the face's H", "shortest_distances_Å": {"its Hf to the face's O": 2.3, "its O to the face's H": 1.88}, "its_most_stretched_bond": "Hf–O, by 8%", "bader_charge_of_the_bound_molecule_e": -0.08, "binding_energy_eV": {"r²SCAN+rVV10": -1.58, "rev-vdW-DF2": -1.32, "optB88-vdW": -1.7, "HSE06-D3(BJ)": -1.44, "ωB97M-V": -1.6, "spread": "0.38 eV (24%)"}, "vibrations": "calculated", "desorption": {"log10_prefactor_per_second_at_250_C": 20.7, "log10_rate_constant_per_second": {"r²SCAN+rVV10": [3.1, 6.4, 8.7], "rev-vdW-DF2": [6.2, 9.0, 10.8], "optB88-vdW": [1.6, 5.3, 7.7], "HSE06-D3(BJ)": [4.7, 7.8, 9.8], "ωB97M-V": [2.8, 6.3, 8.6], "spread": [4.6, 3.7, 3.1]}}}, "fastest_reaction_by_r²SCAN+rVV10_at_250_C": {"equation": "O–H* + Hf(NO₃)₄ → O–Hf(NO₃)₃* + HNO₃", "sort": "exchange of its NO₃ with the face's O–H", "lengths_at_its_top_Å": {"O–H, parting": 0.97, "H–O, forming": 2.13, "Hf–O, forming": 2.3}, "barrier_eV": {"r²SCAN+rVV10": 1.09, "rev-vdW-DF2": 1.07, "optB88-vdW": 1.18, "HSE06-D3(BJ)": 1.09, "ωB97M-V": 1.05, "spread": "0.13 eV (12%)"}, "top_eV": {"r²SCAN+rVV10": -0.49, "rev-vdW-DF2": -0.25, "optB88-vdW": -0.52, "HSE06-D3(BJ)": -0.35, "ωB97M-V": -0.55, "spread": "0.30 eV (61%)"}, "reaction_energy_with_the_by_product_in_the_gas_eV": {"r²SCAN+rVV10": -0.33, "rev-vdW-DF2": -0.19, "optB88-vdW": -0.35, "HSE06-D3(BJ)": -0.32, "ωB97M-V": -0.33, "spread": "0.16 eV (48%)"}, "the_same_with_the_product_settled_to_a_lower_form_which_the_rates_do_not_use_eV": {"r²SCAN+rVV10": -0.5, "rev-vdW-DF2": -0.39, "optB88-vdW": -0.57, "HSE06-D3(BJ)": -0.51, "ωB97M-V": -0.5, "spread": "0.18 eV (36%)"}, "desorption_barrier_of_the_by_product_eV": {"r²SCAN+rVV10": 0.69, "rev-vdW-DF2": 0.54, "optB88-vdW": 0.64, "HSE06-D3(BJ)": 0.54, "ωB97M-V": 0.65, "spread": "0.15 eV (22%)"}, "vibrations": "calculated", "log10_prefactor_per_second_at_250_C": 14.6}, "log10_rate_of_the_fastest_reaction_per_site_per_second": {"r²SCAN+rVV10": [1.3, 1.4, 0.9], "rev-vdW-DF2": [-0.6, -0.9, -1.2], "optB88-vdW": [0.1, 1.6, 1.0], "HSE06-D3(BJ)": [0.6, 0.1, -0.3], "ωB97M-V": [1.8, 2.0, 1.3], "spread": [2.4, 2.9, 2.5]}}}, "comparison": {"about": "These are calculated steps on ideal slabs, and no forecast of whether or where a film grows, even where the methods agree. A rule that we built on such steps called 22 of 50 published cases of selective deposition rightly (44%), where always saying “no selectivity” gets 25. What follows comes from the same states as the rates above. The precursor's uptake is how often an empty site gains it for at least a second. Where the bound molecule stays that long, every collision is assumed to count, less any that a calculated saddle before that state turns back. Otherwise it's the collisions times the chance of its likeliest reaction that leaves its central atom there. It has a range where a product can fall back or carry that atom off, or where the whole molecule, if it ignored its neighbours, would fill most sites but leaves within a second, as the further step that uses that state up takes a second or no time. Where r²SCAN+rVV10 has a by-product leave within that second, its calculated exit is the further step, and gives no range.", "log10_of_the_precursor's_uptake_on_Cu(111)_over_that_on_SiO₂": {"r²SCAN+rVV10": ["0.0 to 1.8", 2.6, 3.2], "rev-vdW-DF2": [4.7, 5.0, 5.2], "optB88-vdW": ["0.0 to 1.5", 2.4, 3.0], "spread": [4.7, 2.6, 2.2]}, "at_250_C": "By r²SCAN+rVV10, on Cu(111) the precursor is taken up by reacting (Hf(NO₃)₄ → HfN₄O₁₂*, with its ring open), at about 10^4 s⁻¹. On Cu(111) DFT didn't search for a barrier on the way to that path's start, so the rate may be too high. On SiO₂ the precursor is taken up by reacting (O–H* + Hf(NO₃)₄ → O–Hf(NO₃)₃* + HNO₃), at about 10^1 s⁻¹. Its calculated uptake is at least tenfold faster on Cu(111) by all 3 methods. It's over 1 s⁻¹ on both by r²SCAN+rVV10 and optB88-vdW."}, "run_times": {"about": "Measured hours of all the calculations that this pair draws on, most of which other records share. A card is a GPU.", "programs": ["dft", "dft", "PET-MAD-S 1.6.0", "dft-python", "simple-dftd3 1.7"], "r²SCAN+rVV10": {"core_hours": 295.75, "card_hours": 0.17}, "rev-vdW-DF2": {"core_hours": 19.57}, "optB88-vdW": {"core_hours": 11.92}, "HSE06-D3(BJ)": {"core_hours": 1.03, "card_hours": 0.04}, "ωB97M-V": {"core_hours": 9.36, "card_hours": 0.1}, "searches, and other runs": {"core_hours": 127.26, "card_hours": 0.08}}}